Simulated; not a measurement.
{"formula": "VCoCuGa", "space_group": "F-43m", "property": "effective masses", "method": {"name": "r²SCAN without spin–orbit coupling or phonons, as the bare bands' conductivity masses, averaged over each edge's carriers at 300 K", "program": "The DFT code and BoltzTraP2 26.3.1", "known_error": "We have no test on magnets, whose masses depend strongly on the functional."}, "notes": ["The distance to the next band is the least at one k-point, among the states within 0.1 eV of the edge.", "The masses are averaged over magnetic domains.", "The moments are held in their order, which a real crystal may have lost at 300 K. Another order, even of nearly the same energy, can halve or double a heavy mass.", "The remaining notes are on the crystal's structure and ground state.", "r²SCAN puts the magnetic metals Cr, Fe and Co too low in energy beside many of their compounds, so one that has been made can seem unstable, most of all where that element is among its competing phases.", "r²SCAN can choose the wrong magnetic order, or give one to a crystal that really has none."], "caution": "Some of these results are doubtful; see the notes after them.", "structure": {"cell": {"a": 5.779}, "sites": [["V", "4a", 0, 0, 0], ["Co", "4c", 0.25, 0.25, 0.25], ["Cu", "4d", 0.75, 0.75, 0.75], ["Ga", "4b", 0.5, 0.5, 0.5]], "relaxed_in": "r²SCAN", "starting_structure": "a calculated one from the Alexandria database"}, "values": {"electron_mass_mₑ": 0.95, "electron_density_of_states_mass_mₑ": 3.7, "effective_density_of_conduction_states_at_300_K_per_cm3": 1.8e+20, "distance_to_the_next_conduction_band_of_its_spin_eV": 0.23, "hole_mass_mₑ": 2.4, "hole_density_of_states_mass_mₑ": 5.4, "effective_density_of_valence_states_at_300_K_per_cm3": 3.1e+20, "distance_to_the_next_valence_band_of_its_spin_eV": 0.46}, "ground_state": {"method": "r²SCAN", "program": "dft", "energy_above_hull_meV_per_atom": 125, "magnetic_order": "antiferromagnetic"}, "notes_on_the_results": {"notes": ["HSE06 leaves no gap, so the real crystal may be a semimetal without these band edges.", "The magnetic cell is twice as large as the crystal's primitive cell. That folds the bands, so the next band can be the same one, brought from another wavevector.", "The remaining notes are on the crystal's structure and ground state.", "In its magnetic order, a distortion strains the crystal by up to 0.2% and shifts atoms by up to 0.01 Å, which is averaged out in the structure that is given.", "Calculated moments can open a gap as narrow as this crystal's in one that is really a metal, as r²SCAN's do in TaSe₂, though a real gap may also be wider."]}, "run_times": {"this_property": ["r²SCAN single point with band energies, 7 runs (8 atoms, 2,048 k-points, spin-polarised): from 12 s (bands at 58 k-points) to 59 s (bands at 286 k-points) on 16 vCPUs, summing to 3.6 min.", "BoltzTraP2, band interpolation and Boltzmann transport (8 atoms, 8 bands, 609 irreducible k-points): 36 s on 4 vCPUs (AMD EPYC).", "Together these used 61 vCPU-minutes."]}}